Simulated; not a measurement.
{"formula": "AgSnO(AsO4)", "space_group": "C2/c", "property": "core-level shift in X-ray photoemission", "of": {"line": "Ag 3d", "reference": "silver, in space group 225"}, "method": {"name": "r²SCAN without spin–orbit coupling, with a core electron taken out of one atom in a supercell of 96 atoms, and the valence electrons relaxed (ΔSCF). Our own script subtracts the reference crystal's result", "program": "VASP 6.6.1, with our DFT code and pydefect 0.10.1 for a charged supercell's images", "known_error": "In our tests on 16 lines of oxides with a gap, 11 shifts were 0.4 to 1.5 eV above the measured ones, by 1.1 on average, and the others, which were Ti's and those of the narrow-gap Bi₂O₂Se, were up to 0.8 below them."}, "notes": ["The hole leaves the supercell charged. The screening part includes a correction of +0.47 eV for its periodic images, with the electrons' permittivity of 3.8 to 4.0 that our DFT code gives in r²SCAN.", "Counted from the valence band's top, as the known error's measurements of such crystals are too, a shift tells as much of that top as of the atom's charge. Counted from the Fermi level, as most spectra are, the line would lie higher by up to that top's real distance from the conduction band. The top is r²SCAN's, whose error differs between kinds of state, so a small shift between two crystals with unlike tops may be the functional's.", "A positive shift is a higher binding energy than the reference's. The initial-state part is from the level's depth in the ground state, and the screening part is positive where the hole is screened less well than in the reference. Satellites, vibrations and surfaces are left out.", "The level's depth is from the crystal's own cell, and the screening part from two runs of the supercell with the same settings, with the hole and without. There the hole's atom is a species of its own, and the others may have softer PAW files.", "The reference was calculated at its measured structure.", "The remaining notes are on the crystal's structure and ground state.", "r²SCAN puts Cu's and Ag's filled d levels too high, so such a compound's gap is typically 0.8 to 1.5 eV too narrow, and can close."], "structure": {"cell": {"a": 6.998, "b": 9.05, "c": 7.32, "beta": 114.95}, "sites": [["Ag", "4e", 0, 0.3321, 0.25], ["Sn", "4a", 0, 0, 0], ["As", "4e", 0, 0.6819, 0.25], ["O", "4e", 0, 0.0788, 0.25], ["O", "8f", 0.1032, 0.2114, 0.6235], ["O", "8f", 0.1838, 0.4315, 0.9159]], "relaxed_in": "r²SCAN", "starting_structure": "a calculated one from the Alexandria database"}, "values": {"binding_energy_from_the_valence_band_top_eV": 366.62, "binding_energy_shift_eV": -1.68, "initial_state_part_eV": -3.68, "screening_part_eV": 2.0, "counted_from": "the valence band's top", "reference_counted_from": "the Fermi level"}, "ground_state": {"method": "r²SCAN", "program": "our DFT code", "energy_above_hull_meV_per_atom": 2, "magnetic_order": "none"}, "run_times": {"this_property": ["Our DFT code, r²SCAN DFPT permittivity and Born charges with their ground state (16 atoms, 180 k-points, further k-points of its own for the field's response): 78 s on 16 vCPUs (AMD EPYC).", "pydefect, image-charge correction: 2 s on 4 vCPUs (AMD EPYC).", "Its runs, timed or not, include those on its reference."]}}